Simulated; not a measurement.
{"formula": "In2GeS4", "space_group": "Pnma", "property": "self-trapping of a carrier as a small polaron", "of": {"carrier": "electron"}, "method": {"name": "r²SCAN supercell at one k-point, searched from several distortions in PBEsol, with the carrier's self-interaction avoided by taking its energy from an orbital of the distorted, neutral cell and its forces from a run with a twentieth of it, and corrected for the cell's size", "program": "VASP 6.6.1, with our DFT code for the permittivities, and pydefect 0.10.1 for the correction", "known_error": "In 34 cases in oxides and halides, of which only three were free holes, it agreed with measurement on whether a carrier traps itself."}, "notes": ["A starting distortion around a single atom was calculated for In, and for no other element.", "Only a few of the crystal's bonds and sites were distorted, so a trap elsewhere isn't ruled out."], "values": {"trapping_energy_eV": 0.0}, "structure": {"cell": {"a": 12.707, "b": 3.891, "c": 12.839}, "sites": [["In", "4c", 0.0711, 0.25, 0.0955], ["In", "4c", 0.1247, 0.25, 0.6371], ["Ge", "4c", 0.3189, 0.25, 0.8662], ["S", "4c", 0.0889, 0.25, 0.4478], ["S", "4c", 0.265, 0.25, 0.1877], ["S", "4c", 0.3803, 0.25, 0.4741], ["S", "4c", 0.4673, 0.25, 0.7421]], "relaxed_in": "r²SCAN", "starting_structure": "a guess, made by putting other elements into another crystal's structure, and relaxing or resizing it with learned potentials"}, "ground_state": {"method": "r²SCAN", "program": "our DFT code", "energy_above_hull_meV_per_atom": 43, "magnetic_order": "none"}, "notes_on_the_results": {"notes": ["The supercell has 84 atoms, and its images lie 11.7 Å apart. In that cell, at one mean-value k-point, away from Γ, VASP relaxed three starting distortions with PBEsol, in which none bound the electron, and then the likeliest of them with r²SCAN. In r²SCAN, at that k-point, the undistorted cell's lowest empty orbital is 46% on S, 45% on In and 9% on Ge, counting only what lies within spheres about the atoms, which would miss much of it if it is s-like.", "No self-trapped electron was found. Held on a single In (one with 4 S neighbours), it costs 0.45 eV more than a free electron at the conduction-band bottom, and is on the verge of spreading out. So the trapping energy is given as 0. A large polaron, wider than the cell, isn't ruled out.", "The remaining notes are on the crystal's structure and ground state.", "At its size, the gap in r²SCAN is typically 20 to 40% too narrow, by our tests, and can be under half the real one."]}, "run_times": {"this_property": ["Our DFT code, r²SCAN single point (28 atoms, 20 k-points): 21 s on 4 vCPUs (AMD EPYC).", "Our DFT code, r²SCAN DFPT Γ-point phonons, permittivity and Born charges with their ground state (28 atoms, 40 k-points, 176-point k-mesh for the density and further k-points of its own for the field's response): 5.3 min on 16 vCPUs (AMD EPYC).", "pydefect, finite-size charge corrections, 2 runs: 3 to 6 s each on 4 vCPUs (Intel Xeon)."]}}